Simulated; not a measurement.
{"formula": "CaScCo4", "space_group": "F-43m", "property": "relaxed structure and formation energy", "method": {"name": "r²SCAN", "program": "dft", "known_error": "On magnetic metals in our tests, it missed measured formation enthalpies by 0.08 eV per atom and volumes by 2% on average. Its competing phases and elements may have used any of our builds. Put on one zero, their energies agreed within 0.13 meV per atom in nine of ten, but about one magnetic run in fifty ended in another state."}, "notes": ["A learned potential took the relaxation's first steps, and DFT finished it. No distortion of lower symmetry was looked for, except any that an order of spins or orbitals brings, so the crystal may be unstable against one.", "The hull is built from a list of measured and predicted phases of these elements, in the same method. Most of those were relaxed by a learned potential and then loosely by DFT, which in a few left the potential's cell as it was.", "In our tests the cohesive energies of 22 transition metals missed by 0.4 eV per atom on average, and a compound carries its elements' errors in proportion.", "The states at the Fermi level are averaged over about 0.1 eV.", "Our list of phases has no other structure of this formula, so none was compared.", "r²SCAN puts the magnetic metals Cr, Fe and Co too low in energy beside many of their compounds, so one that has been made can seem unstable, most of all where that element is among its competing phases. In our tests, the formation energies of CoSb, Co₂P, Zr₂Co, HfCo₂, FeGe, FeSi and Cr₃Si lay about 0.1 to 0.2 eV per atom above measured ones, but those of Pt's alloys with Cr or Fe (CrPt₃, FePt, FePt₃ and Fe₃Pt) lay about as far below.", "r²SCAN can give a metal moments that are too large, or that the real one lacks, and can choose the wrong order."], "values": {"formation_energy_eV_per_atom": -0.011, "energy_above_hull_meV_per_atom": 127, "cohesive_energy_eV_per_atom": 4.18, "band_gap_eV": 0.0, "states_at_fermi_level_per_eV_per_atom": 1.18, "unenhanced_sommerfeld_coefficient_mJ_per_K2_per_mol_of_atoms": 2.77, "density_g_per_cm3": 6.09, "volume_Å3_per_atom": 14.57, "magnetic_order": "ferrimagnetic", "kind_of_order_is_decided_in_this_method": true, "net_moment_μB_per_formula_unit": 4.92, "dimensions_of_bonding": 3, "is_polar": false, "nearest_neighbours_Å": {"Co–Co": 2.47, "Ca–Co": 2.92, "Sc–Co": 2.92}, "neighbours": {"Ca": "12 Co at 2.92 Å and 4 Sc at 3.05 Å", "Sc": "12 Co at 2.92 Å and 4 Ca at 3.05 Å", "Co": "6 Co (3 at 2.47 and 3 at 2.51 Å), 3 Sc at 2.92 Å and 3 Ca at 2.92 Å [icosahedron]"}, "lowest_mixture_of_other_formulas": [{"formula": "ScCo2", "space_group": "Fd-3m", "share_of_atoms": 0.5, "formation_energy_eV_per_atom": -0.275, "structure_is_from": "the Materials Project"}, {"formula": "Co", "share_of_atoms": 0.333}, {"formula": "Ca", "share_of_atoms": 0.167}], "energy_above_that_mixture_meV_per_atom": 127}, "structure": {"cell": {"a": 7.045}, "sites": [["Ca", "4a", 0, 0, 0], ["Sc", "4c", 0.25, 0.25, 0.25], ["Co", "16e", 0.6241, 0.6241, 0.6241]], "relaxed_in": "r²SCAN", "before_relaxation": {"source": "a calculated one from the Alexandria database", "space_group": "F-43m", "cell": {"a": 7.061}, "sites": [["Ca", "4a", 0, 0, 0], ["Sc", "4c", 0.25, 0.25, 0.25], ["Co", "16e", 0.6243, 0.6243, 0.6243]]}}, "notes_on_the_results": {"notes": ["The formation energy is relative to fcc Ca, hcp Sc (ferromagnetic in r²SCAN, unlike the real metal; the moments lower that metal by about 40 meV per Sc atom) and ferromagnetic fcc Co (lower in r²SCAN than its usual form)."]}, "run_times": {"relaxation_and_ground_state": ["The learned potential PET-OMat, first guess at the structure, which DFT may not use (6 atoms): 10 s on 4 vCPUs (AMD EPYC).", "r²SCAN single point, 2 runs (6 atoms, spin-polarised): 27 s (5×5×5 k-mesh) and 36 s (8×8×8 k-mesh, light settings) on 4 vCPUs (Intel Xeon).", "r²SCAN relaxation (6 atoms, 432 k-points, spin-polarised, 7 steps): 31 s on 4 vCPUs (Intel Xeon).", "r²SCAN relaxation, 3 runs (12 atoms, spin-polarised): from 31 s (256 k-points, 7 steps) to 75 s (216 k-points, 9 steps) on 16 vCPUs (Intel Xeon), summing to 2.3 min.", "r²SCAN single point, 8 runs: from 9 s (6 atoms, 8×8×8 k-mesh, light settings) to 93 s (12 atoms, 256 k-points, spin-polarised, light settings) on 4 vCPUs (Intel Xeon), summing to 6.6 min.", "r²SCAN single point, 2 runs (12 atoms, spin-polarised): 18 s (500 k-points) and 19 s (256 k-points, light settings) on 16 vCPUs (Intel Xeon).", "r²SCAN single point with band energies (6 atoms, 1,024 k-points, bands at 96 k-points, spin-polarised): 54 s on 4 vCPUs (Intel Xeon).", "Together these used 84 vCPU-minutes."]}}